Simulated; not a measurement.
{"formula": "CaCuAu3", "space_group": "I4mm", "property": "band gap", "method": {"name": "HSE06, without phonons or spin–orbit coupling", "program": "dft", "known_error": "In our tests HSE06 closed several narrow gaps, of up to 0.3 eV, and an optical one of 0.75 eV. A zero can also be false where the real crystal has a lower symmetry."}, "structure": {"cell": {"a": 4.088, "c": 11.903}, "sites": [["Ca", "2a", 0, 0, 0], ["Cu", "2a", 0, 0, 0.4013], ["Au", "2a", 0, 0, 0.6063], ["Au", "4b", 0, 0.5, 0.2716]], "relaxed_in": "r²SCAN", "starting_structure": "a calculated one from the Alexandria database"}, "values": {"band_gap_eV": 0.0, "band_gap_with_spin_orbit_eV": null}, "ground_state": {"method": "r²SCAN", "program": "dft", "energy_above_hull_meV_per_atom": 91, "band_gap_eV": 0.0, "band_gap_with_spin_orbit_eV": 0.0, "magnetic_order": "none"}, "notes_on_the_results": {"notes": ["HSE06 with spin–orbit coupling wasn't run, since so plain a metal would have no gap with it either."]}, "run_times": {"this_property": ["HSE06 single point with band energies (5 atoms, 147 k-points, bands at 11 k-points): 21 s on 16 vCPUs (AMD EPYC)."]}}